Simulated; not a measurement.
{"formula": "Au6SnBi", "space_group": "Pmm2", "property": "relaxed structure and formation energy", "method": {"name": "r²SCAN", "program": "dft", "known_error": "On alloys and other crystals with few anions or none in our tests, it missed measured formation enthalpies by 0.05 eV per atom and volumes by 1.5% on average. Its competing phases and elements may have used any of our builds. Put on one zero, their energies agreed within 0.13 meV per atom in nine of ten, but about one magnetic run in fifty ended in another state."}, "notes": ["A learned potential took the relaxation's first steps, and DFT finished it. No distortion of lower symmetry was looked for, except any that an order of spins or orbitals brings, so the crystal may be unstable against one.", "The values with spin–orbit coupling rest on a further run, with no atom moved. All the others leave it out. In our tests on four compounds of Pb, formation energies lay 0.12 eV per atom below measured enthalpies on average without the coupling, and 0.03 below with it.", "The hull is built from a list of measured and predicted phases of these elements, in the same method. Most of those were relaxed by a learned potential and then loosely by DFT, which in a few left the potential's cell as it was.", "In our tests the cohesive energies of 22 transition metals missed by 0.4 eV per atom on average, and a compound carries its elements' errors in proportion.", "Without spin–orbit coupling, which lowers free atoms of Tl, Pb, Bi and Po, the cohesive energy is too high.", "The states at the Fermi level are averaged over about 0.1 eV.", "A label such as Au1 counts that element's sites, in the structure's order.", "The formation energy is relative to fcc Au, grey Sn and rhombohedral Bi.", "Our list of phases has no other structure of this formula, so none was compared.", "r²SCAN puts grey tin, the reference for Sn, about 0.1 eV per atom too far below white tin, the metal (against the real difference in Mehl et al., arXiv:2010.07168). So a metal's formation energy can be about 0.1 eV too high for each Sn atom, as our fit to measured intermetallics also finds, with a wide scatter. That changes its energy above the hull only where elemental Sn is a competing phase."], "values": {"formation_energy_eV_per_atom": 0.024, "energy_above_hull_meV_per_atom": 61, "cohesive_energy_eV_per_atom": 3.24, "band_gap_eV": 0.0, "states_at_fermi_level_per_eV_per_atom": 0.32, "unenhanced_sommerfeld_coefficient_mJ_per_K2_per_mol_of_atoms": 0.75, "density_g_per_cm3": 15.32, "volume_Å3_per_atom": 20.45, "magnetic_order": "none", "formation_energy_with_spin_orbit_eV_per_atom": 0.057, "band_gap_with_spin_orbit_eV": 0.0, "states_at_fermi_level_with_spin_orbit_per_eV_per_atom": 0.32, "dimensions_of_bonding": 3, "is_polar": true, "nearest_neighbours_Å": {"Au–Au": 2.81, "Au–Sn": 2.94, "Au–Bi": 3.02}, "neighbours": {"Au1": "6 Au (4 at 2.83 and 2 at 2.87 Å), 2 Bi at 3.08 Å and 2 Sn at 3.21 Å", "Au2": "8 Au (4 at 2.81, 2 at 2.99 and 2 at 3.61 Å), 2 Sn at 3.00 Å and 2 Bi at 3.18 Å [distorted anticuboctahedron]", "Au3": "7 Au at 2.81 to 3.16 Å, 2 Bi at 3.02 Å and 2 Sn at 3.17 and 3.54 Å", "Au4": "8 Au (6 at 2.83 to 2.99 and 2 at 3.36 to 3.61 Å), 2 Sn at 2.94 Å and 2 Bi at 3.16 and 3.65 Å", "Sn": "12 Au at 2.94 to 3.54 Å", "Bi": "12 Au (10 at 3.02 to 3.18 and 2 at 3.65 Å)"}, "lowest_mixture_of_other_formulas": [{"formula": "Au2SnBi", "space_group": "Pmmn", "share_of_atoms": 0.5, "formation_energy_eV_per_atom": -0.075, "structure_is_from": "Alexandria"}, {"formula": "Au", "share_of_atoms": 0.5}], "energy_above_that_mixture_meV_per_atom": 61}, "structure": {"cell": {"a": 4.429, "b": 6.24, "c": 5.92}, "sites": [["Au", "1a", 0, 0, 0], ["Au", "1d", 0.5, 0.5, 0.4686], ["Au", "2g", 0, 0.247, 0.5913], ["Au", "2h", 0.5, 0.269, 0.9103], ["Sn", "1b", 0, 0.5, 0.1269], ["Bi", "1c", 0.5, 0, 0.3626]], "relaxed_in": "r²SCAN", "before_relaxation": {"source": "a calculated one from the Alexandria database", "space_group": "Pmm2", "cell": {"a": 4.551, "b": 6.269, "c": 5.848}, "sites": [["Au", "1a", 0, 0, 0], ["Au", "1d", 0.5, 0.5, 0.4512], ["Au", "2g", 0, 0.2506, 0.5803], ["Au", "2h", 0.5, 0.2638, 0.8981], ["Sn", "1b", 0, 0.5, 0.1083], ["Bi", "1c", 0.5, 0, 0.3581]]}}, "notes_on_the_results": {"notes": ["Without a learned potential's first steps, DFT ends in a similar structure, which isn't clearly lower.", "No lower state came from starting with parallel spins."]}, "run_times": {"relaxation_and_ground_state": ["The learned potential PET-MAD, first guess at the structure, which DFT may not use (8 atoms): 16 s on 4 vCPUs (AMD EPYC).", "r²SCAN single point, 10 runs (8 atoms): from 18 s (180 k-points, light settings) to 45 s (540 k-points) on 4 vCPUs (Intel Xeon), summing to 5.3 min.", "r²SCAN relaxation, 4 runs (8 atoms): from 9 s (240 k-points, 7 steps) to 85 s (560 k-points, 12 steps) on 16 vCPUs, summing to 2.1 min.", "r²SCAN relaxation, 2 runs (8 atoms): 30 s (90 k-points, 5 steps) and 37 s (96 k-points, 6 steps) on 4 vCPUs (Intel Xeon).", "r²SCAN single point with band energies (8 atoms, 280 k-points, bands at 246 k-points): 20 s on 16 vCPUs (Intel Xeon).", "r²SCAN single point with density of states (8 atoms, 128 k-points, 1,024-point k-mesh for the density of states): 81 s on 4 vCPUs (Intel Xeon).", "r²SCAN+SOC single point with density of states (8 atoms, 128 k-points, 1,024-point k-mesh for the density of states): 99 s on 16 vCPUs (Intel Xeon).", "Together these used 97 vCPU-minutes."]}}